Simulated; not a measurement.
{"formula": "TmPtAl", "space_group": "Pnma", "property": "surface energy and work function", "of": {"face": "(1 0 1)", "termination": "TmPt, with Tm at 0.30 Å beneath it as cut"}, "method": {"name": "r²SCAN on a slab", "program": "our DFT code", "known_error": "In our r²SCAN tests, work functions were 0.2 eV too low on average and up to 0.7 (37 faces of 16 crystals), and five elements' mean surface energies within 21% of measurement; compounds' are untested."}, "notes": ["The surface stress is rough: in our test on one face of a metal, it went from 0.8 to 1.9 N/m with the mesh and the thickness.", "The cut breaks 13.4 Tm–Al (3.21 to 3.24 Å), 13.4 Tm–Pt (2.81 to 3.01 Å), 13.4 Tm–Tm (3.55 Å) and 4.5 Pt–Al (2.59 Å) bonds per nm², for the two new faces together.", "The slab is bare and stoichiometric. A learned potential (PET-OMat) chose its cut and starting positions, from which r²SCAN relaxed it. A reconstruction may have been missed, and no other thickness was tried.", "The values leave out spin–orbit coupling.", "The remaining notes are on the crystal's structure and ground state.", "Tm is calculated as trivalent, with its 4f electrons held in the core, so their moment and levels are left out. Its PAW file is pslibrary's, regenerated with an added f projector that was set by agreement with VASP.", "The ground state's values with spin–orbit coupling are our DFT code's without it, plus the changes that VASP finds in r²SCAN, since our DFT code can't add it with our PAW files that hold 4f electrons in the core."], "caution": "The crystal's structure or ground state is in some doubt; see the notes after the results.", "structure": {"cell": {"a": 6.77, "b": 4.366, "c": 7.681}, "sites": [["Tm", "4c", 0.0292, 0.25, 0.1808], ["Pt", "4c", 0.2688, 0.25, 0.8817], ["Al", "4c", 0.1435, 0.25, 0.5626]], "relaxed_in": "r²SCAN", "starting_structure": "a calculated one from the Materials Project", "slab": {"atoms": 36, "thickness_A": 15.2, "surface_cell": {"a": 4.37, "b": 10.24, "gamma": 90.0}}}, "values": {"surface_energy_J_per_m2": 1.47, "work_function_eV": 3.28, "tensile_surface_stress_averaged_over_directions_N_per_m": 2.0, "outer_atoms_move_out_from_slab_middle_A": {"Pt": -0.26, "Tm": -0.08}}, "ground_state": {"method": "r²SCAN", "program": "our DFT code", "energy_above_hull_meV_per_atom": 0, "magnetic_order_without_4f_moments": "none"}, "notes_on_the_results": {"notes": ["The remaining notes are on the crystal's structure and ground state.", "Learned potentials relaxed some other structures of this formula and put them higher, and DFT didn't calculate them, so one may still be lower."]}, "run_times": {"this_property": ["The learned potential PET-OMat, first guess at the structure, which DFT may not use (12 atoms): 7 s on 4 vCPUs (AMD EPYC).", "The learned potential PET-OMat, screening and relaxations of candidate slabs, 3 runs (at most 112 atoms): from 40 s (1 face) to 4.8 min (13 faces) on 16 vCPUs (AMD EPYC), summing to 6.2 min.", "Our DFT code, r²SCAN relaxation in a fixed cell, 3 runs (cell with vacuum, 5 steps): from 54 s (24 atoms, 45 k-points) to 2.0 min (36 atoms, 36 k-points) on 16 vCPUs (Intel Xeon), summing to 4.1 min.", "Our DFT code, r²SCAN single point, 6 runs: from 27 s (12 atoms, 1,040 k-points) to 86 s (36 atoms, 78 k-points, cell with vacuum) on 16 vCPUs (Intel Xeon), summing to 5.1 min.", "Together these used 4.1 vCPU-hours.", "These runs were for 3 cuts of its faces together."]}}